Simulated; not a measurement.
{"film": "borophosphosilicate glass with three B and two P to 14 Si", "gas": "NH₃", "method": "Plane-wave PAW DFT in VASP 6.6.1, at Γ, in fixed periodic cells with one neutral molecule or atom of the gas. The learned potential PET-MAD-S 1.6, with D3, proposed the sites and paths, and chose the optimiser's steps. Any structure here was then relaxed on r²SCAN+rVV10's own forces, with a cutoff of 400 eV and VASP's standard PAW datasets for most non-metals. Those settings also gave the vibrations, and leave multiple bonds such as N₂'s about 1% too long. Energies are single points at those structures, with more accurate datasets and a cutoff of 600 eV, in r²SCAN+rVV10, rev-vdW-DF2, PBE0-D3(BJ) and r²SCAN. The last lacks long-range dispersion, and any of them may prefer another site or path than the first's. Spin is assumed to be absent. Energies have no zero-point or thermal term, unless they say so.", "cells": "The film is modelled by 5 periodic cells, with no surface, which were chosen from 12 for a low energy and a wide gap. Each was built from chosen groups, with no dangling bond, by Wooten, Winer and Weaire's bond switching on our own rough springs, at a chosen 2.18 g/cm³, so its chemistry is assumed, and a deposited film has more defects. The learned potential PET-MAD-S 1.6 then relaxed each, with or without a brief anneal, and kept whichever of 40 or more local disturbances lowered it, and r²SCAN+rVV10 relaxed it to zero stress. This case tried 5 of them, with their atoms relaxed again in VASP.", "check_against_measurements": "This case has no verdict of its own. r²SCAN+rVV10's medians, with zero-point energy, were compared with measurements by marks that were set beforehand. For He, Ne, H₂, O₂, Ar and N₂ in plain, melt-quenched amorphous SiO₂ they're 0.07 eV from silica glass's heats of solution on average, and five bind too strongly. That passes the mark of 0.1 eV, but is 64% of their mean size, so it shows little more than that they're small. SiO₂ of ordinary density that was built by bond switching does the same.", "known_errors": "These are in r²SCAN+rVV10, with percentages of the values' mean size. A case's cells scatter by 0.12 eV (33%) on average, as a standard deviation, so a median of five is itself rough. In cells of 22 films, nearly all of light elements, eight k-points, relaxing at the final settings, or single points in a second code (our DFT code) each moved the value by at most 0.006 eV (under 2%) on average, as did eight copies of the cell with one molecule, in the learned potential. A harder search from another seed found a site more than 0.05 eV lower in 1 of 30 cells, by 0.38 eV (57% of that one).", "film_alone": {"atoms_in_a_cell": {"Si": 28, "B": 6, "P": 4, "O": 75}, "density_g_per_cm3": 2.26, "median_gap_at_Γ_eV": {"r²SCAN+rVV10": 5.76, "rev-vdW-DF2": 5.02, "PBE0-D3(BJ)": 7.77, "r²SCAN": 5.89}}, "definitions": "A cell's energy of solution is that of moving one molecule or atom from the vacuum to the lowest site found in that cell, and is negative where it binds. The gas has to stay whole, with no new covalent bond, though it may bind to a metal's ion, and H₂O, NH₃, HF and H₂ to any cation. The potential relaxed it from dozens of starts in each cell, and r²SCAN+rVV10 from the lowest few of those. A real film also has rare sites that cells so small lack, which could hold the first of a gas more tightly. The gas's vibrations are harmonic, with the film held. One whose force constant is negative or under 0.05 eV/Å² is listed as soft, and is raised to that wherever it's used. The film's strain energy is that of its atoms as they stand, with the gas taken away, minus the relaxed film's. Two of the film's atoms count as bonded up to 0.33 Å beyond their covalent radii's sum, but not a metal to a metal, Si or Ge, nor two cations that only share an edge. A bond is listed as broken or made only if their distance also changes by more than 0.5 Å.", "cells_with_a_value": 5, "doubts": ["Some of these results are doubtful; see the notes after them."], "free_gas_in_r²SCAN+rVV10": {"bonds_Å": [1.017, 1.017, 1.018], "wavenumbers_per_cm": [1030, 1650, 1650, 3460, 3580, 3580]}, "median_energy_of_solution_eV": {"r²SCAN+rVV10": -0.99, "rev-vdW-DF2": -0.99, "PBE0-D3(BJ)": -1.0, "r²SCAN": -0.75}, "methods_with_dispersion_agree": {"on_the_sign": true, "spread_eV": 0.01, "as_a_percent_of_r²SCAN+rVV10's": 1}, "r²SCAN+rVV10's_median_with_the_gas's_zero-point_energy_eV": -0.81, "by_cell": {"cell 1": {"energy_above_the_free_gas_eV": {"r²SCAN+rVV10": -0.99, "rev-vdW-DF2": -0.99, "PBE0-D3(BJ)": -1.0, "r²SCAN": -0.75}, "r²SCAN+rVV10": {"zero-point_energy_above_the_free_gas's_eV": 0.17, "gas's_wavenumbers_per_cm": [170, 220, 240, 450, 830, 840, 1360, 1600, 1630, 3390, 3480, 3530], "gas's_bonds_Å": [1.021, 1.024, 1.025], "nearest_contacts_Å": "N···B 1.67, H···O 2.29, H···O 2.40, H···O 2.42, N···O 2.46, N···O 2.46", "gas's_Bader_charge": 0.07, "from_its_centre_to_the_untouched_film's_nearest_atom_Å": 2.18, "film's_largest_move_Å": "B 0.45", "film's_strain_energy_eV": 1.36, "film's_bonds_changed": "none", "gas's_atoms_from_its_centre_Å": "N 0.00 0.04 -0.05; H 0.82 0.14 0.56; H -0.83 0.18 0.54; H -0.01 -0.92 -0.40", "film's_atoms_within_4_Å_of_that_centre": "B 0.00 1.14 -1.30; O -1.11 0.74 -2.13; O -0.19 2.41 -0.69; O 1.30 1.04 -1.90; O 1.46 -2.52 0.66; O -1.79 1.95 1.63; O 0.73 1.84 2.55; O 2.66 -0.65 1.87; Si -2.59 1.35 -2.19; O -2.96 2.05 -0.79; Si -0.57 2.85 2.27; O -2.69 -2.46 0.61; Si 0.53 3.75 -0.20; Si 2.20 0.47 -3.07; O -0.53 -3.77 -0.01; Si 2.57 -2.28 1.85"}}, "cell 2": {"energy_above_the_free_gas_eV": {"r²SCAN+rVV10": -0.97, "rev-vdW-DF2": -0.93, "PBE0-D3(BJ)": -0.99, "r²SCAN": -0.74}, "r²SCAN+rVV10": {"zero-point_energy_above_the_free_gas's_eV": 0.17, "gas's_wavenumbers_per_cm": [210, 210, 270, 440, 830, 840, 1350, 1620, 1640, 3390, 3470, 3510], "gas's_bonds_Å": [1.023, 1.024, 1.025], "nearest_contacts_Å": "N···B 1.67, H···O 2.19, H···O 2.21, H···O 2.41, N···O 2.42, N···O 2.51", "gas's_Bader_charge": 0.07, "from_its_centre_to_the_untouched_film's_nearest_atom_Å": 2.27, "film's_largest_move_Å": "B 0.53", "film's_strain_energy_eV": 1.43, "film's_bonds_changed": "none", "gas's_atoms_from_its_centre_Å": "N 0.02 0.04 -0.04; H -0.51 -0.69 -0.52; H 0.78 -0.42 0.47; H -0.59 0.50 0.64", "film's_atoms_within_4_Å_of_that_centre": "B 0.48 1.16 -1.20; O -0.75 1.36 -1.92; O 0.88 2.36 -0.48; O 1.54 0.58 -1.98; O -1.16 -1.50 -2.48; O 3.05 -0.72 -0.30; O 1.92 -1.79 1.73; O -1.83 2.72 0.09; Si 3.06 0.47 -1.40; Si -1.71 2.58 -1.51; O 0.81 -2.96 -1.64; Si 3.36 -1.21 1.18; Si 0.06 -2.46 -2.97; Si 2.33 3.06 -0.50; O 3.43 1.88 -0.67; O -1.33 2.64 2.66; O -3.43 -0.14 -2.01"}}, "cell 3": {"energy_above_the_free_gas_eV": {"r²SCAN+rVV10": -0.98, "rev-vdW-DF2": -0.93, "PBE0-D3(BJ)": -0.97, "r²SCAN": -0.74}, "r²SCAN+rVV10": {"zero-point_energy_above_the_free_gas's_eV": 0.18, "gas's_wavenumbers_per_cm": [220, 250, 290, 440, 820, 830, 1360, 1620, 1640, 3380, 3460, 3500], "gas's_bonds_Å": [1.023, 1.025, 1.026], "nearest_contacts_Å": "N···B 1.69, H···O 2.18, N···O 2.45, N···O 2.46, H···O 2.46, N···O 2.56", "gas's_Bader_charge": 0.08, "from_its_centre_to_the_untouched_film's_nearest_atom_Å": 2.2, "film's_largest_move_Å": "B 0.45", "film's_strain_energy_eV": 1.37, "film's_bonds_changed": "none", "gas's_atoms_from_its_centre_Å": "N -0.03 0.00 0.06; H -0.04 0.95 -0.32; H 0.96 -0.29 0.09; H -0.51 -0.62 -0.60", "film's_atoms_within_4_Å_of_that_centre": "B -0.68 -0.14 1.61; O -0.93 -1.54 1.74; O 0.34 0.35 2.46; O -1.92 0.61 1.68; O -2.79 0.30 -0.75; O 2.86 -0.79 -0.85; O 1.34 -2.76 -0.72; Si -2.86 1.23 0.55; O 2.02 2.17 1.47; Si 1.23 1.63 2.79; O -2.17 2.69 0.14; O 2.39 2.28 -1.11; O -2.17 -1.65 -2.33; Si -2.89 -0.20 -2.28; P 2.58 -2.19 -1.51; Si -0.48 -2.84 2.54; O -2.13 0.88 -3.23"}}, "cell 4": {"energy_above_the_free_gas_eV": {"r²SCAN+rVV10": -1.04, "rev-vdW-DF2": -1.03, "PBE0-D3(BJ)": -1.07, "r²SCAN": -0.82}, "r²SCAN+rVV10": {"zero-point_energy_above_the_free_gas's_eV": 0.17, "gas's_wavenumbers_per_cm": [190, 200, 220, 440, 830, 840, 1330, 1620, 1620, 3400, 3500, 3520], "gas's_bonds_Å": [1.022, 1.023, 1.024], "nearest_contacts_Å": "N···B 1.67, N···O 2.43, N···O 2.46, N···O 2.48, H···O 2.75, H···O 2.84", "gas's_Bader_charge": 0.1, "from_its_centre_to_the_untouched_film's_nearest_atom_Å": 2.17, "film's_largest_move_Å": "B 0.43", "film's_strain_energy_eV": 1.28, "film's_bonds_changed": "none", "gas's_atoms_from_its_centre_Å": "N 0.05 -0.02 0.03; H 0.26 0.59 -0.77; H -0.46 -0.84 -0.31; H -0.55 0.50 0.67", "film's_atoms_within_4_Å_of_that_centre": "B 1.47 -0.46 0.80; O 2.05 0.81 1.14; O 1.03 -1.28 1.91; O 2.22 -1.20 -0.16; O -3.17 -0.91 -1.46; O -0.83 2.97 -1.97; Si 3.32 -0.85 -1.28; O 2.85 0.31 -2.29; O -2.75 1.75 1.74; O 0.85 1.52 -3.38; O 0.14 -3.79 -0.73; O -1.38 0.92 3.50; Si 0.95 -2.70 2.61; O -2.45 1.16 -2.86; Si 2.82 1.67 2.23"}}, "cell 5": {"energy_above_the_free_gas_eV": {"r²SCAN+rVV10": -1.47, "rev-vdW-DF2": -1.36, "PBE0-D3(BJ)": -1.51, "r²SCAN": -1.23}, "r²SCAN+rVV10": {"zero-point_energy_above_the_free_gas's_eV": 0.2, "gas's_wavenumbers_per_cm": [280, 310, 410, 540, 940, 990, 1370, 1600, 1650, 3230, 3410, 3490], "gas's_bonds_Å": [1.022, 1.025, 1.035], "nearest_contacts_Å": "N···B 1.61, H···O 1.84, H···O 2.15, H···O 2.22, H···O 2.27, N···O 2.42", "gas's_Bader_charge": 0.05, "from_its_centre_to_the_untouched_film's_nearest_atom_Å": 2.04, "film's_largest_move_Å": "B 0.38", "film's_strain_energy_eV": 1.56, "film's_bonds_changed": "none", "gas's_atoms_from_its_centre_Å": "N -0.06 -0.02 0.01; H 0.19 0.79 0.59; H 0.60 -0.79 0.20; H -0.01 0.25 -0.98", "film's_atoms_within_4_Å_of_that_centre": "B -1.57 -0.41 0.38; O -2.31 0.86 0.13; O -1.62 -0.71 1.77; O -2.06 -1.48 -0.44; O -0.17 -1.56 -2.24; O 1.27 -2.40 0.78; O 2.85 0.87 -0.17; O -1.66 0.99 -2.35; O -0.07 1.91 2.40; Si -1.37 -2.42 -1.52; P -2.68 1.21 -1.33; O 2.28 0.77 2.21; Si -1.49 -1.94 2.75; P 3.48 0.57 1.25; O 0.12 -2.26 3.05; P 1.23 -2.90 2.16; Si 1.31 1.63 3.20; O -0.72 -3.73 -0.82"}}}, "notes_on_the_results": {"doubts": ["At cell 3's lowest site, the relaxation stopped at its limit, with forces of up to 0.04 eV/Å."]}, "run_times": ["r²SCAN+rVV10 relaxation and vibrations of the free gas, in VASP (4 atoms): 650 s on 16 vCPUs (Intel Xeon).", "single points in r²SCAN+rVV10, then rev-vdW-DF2, then r²SCAN, then PBE0-D3(BJ), in VASP, 16 runs (4 to 117 atoms): 165 to 2,003 s each on 16 vCPUs (AMD EPYC, Intel Xeon).", "r²SCAN+rVV10 relaxation of the film alone, in VASP, 15 runs (113 atoms): 315 to 2,894 s each on 16 vCPUs (AMD EPYC, Intel Xeon).", "the search for sites and paths with the learned potential PET-MAD-S 1.6, 5 runs (117 atoms): 10,711 to 11,472 s each on 16 vCPUs (AMD EPYC).", "r²SCAN+rVV10 relaxation of the gas at a site, in VASP, 17 runs (117 atoms): 151 to 1,810 s each on 16 vCPUs (AMD EPYC, Intel Xeon).", "r²SCAN+rVV10 search for the saddle at a top, in VASP, 51 runs (117 atoms): 349 to 1,788 s each on 16 vCPUs (AMD EPYC, Intel Xeon).", "r²SCAN+rVV10 relaxations from both sides of the highest top, in VASP, 5 runs (117 atoms): 1,003 to 2,674 s each on 16 vCPUs (AMD EPYC).", "single points in r²SCAN+rVV10, in VASP, 10 runs (113 atoms): 234 to 468 s each on 16 vCPUs (AMD EPYC, Intel Xeon).", "r²SCAN+rVV10 vibrations of the gas in the held film, in VASP, 10 runs (117 atoms): 996 to 1,620 s each on 16 vCPUs (AMD EPYC, Intel Xeon)."]}